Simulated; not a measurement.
{"material": "Cmcm Pd₃S(001) on P6₃/mmc Lu(10-10)", "family": "joints between two conductors", "design": {"substrate": "Lu", "film": "Pd3S", "fit": 1}, "method": "One abrupt interface between two stoichiometric slabs in vacuum, at 0 K, with the film strained to the substrate. Indices are on the axes of each space group's standard setting. Each crystal was relaxed beforehand in r²SCAN+rVV10 in VASP. The learned potential PET-MAD ranked its faces and endings, and with D3 chose the arrangement, and but for magnetic metals and some other magnets set the film's thinning and inner displacements and each slab's far face, which DFT holds as they are. r²SCAN+rVV10 in our DFT code (PAW, 480 eV, dipole correction) relaxed up to 6 Å on each side of the interface, and the same atoms of each slab alone, for up to three pairs of endings. The values are those of the pair with the highest work of separation less the cost of its two cuts, which is the potential's less what the bare slabs gain in DFT. That pair's bare film is then compared, by its shape, with a table, made once beforehand, of the substrates that this library's calculations relaxed for the same cut of its face. Here the most like of them lies clearly above the lowest in a cell that tiles this one, of those with no more paired anions. So the film is also started from that lowest slab, strained to fit, and relaxed and run in the same way as the search's. It ends 0.30 J/m² lower, so the work of separation, the film's bare levels and the contact potential are that film's.", "check_against_measurements": {"summary": "The works were compared with published values for 30 pairs. The 6 pairs of solid elements, whose values rest on estimated surface energies, were 0.27 J/m² off (root mean square), but the 24 of a metal on a carbide, nitride or boride, mostly measured as liquid drops and then raised by 28% (the median by which the solid metals' calculated surface energies exceed their liquids' measured surface tensions), were 1.3 J/m² too high on average, and their differences hardly beat predicting none (1.15 against 1.26 J/m²). The work functions of 41 faces, nearly all of elements, were 0.31 eV off, and 0.11 eV too low on average. Works between other compounds, and the distance, are unchecked. About a fifth of the library was added after this comparison: most of its magnets, ordered alloys and semimetals, every crystal of over 24 atoms, and those with Pr, Nd or a noble gas.", "properties": {"work of separation": {"bar": "missed, with an error in a change of 1.18 J/m², against a bar of 0.45 and 1.44 for predicting no change", "least_change_taken_as_resolved": "1.45 J/m²"}, "contact potential": {"bar": "missed, with an error in a change of 0.41 eV, against a bar of 0.30 and 0.82 for predicting no change", "least_change_taken_as_resolved": "0.45 eV"}}}, "known_limit": "Where our DFT code holds a lanthanide's 4f shell in the core, it uses pslibrary's PAW files with an added f projector. That projector was set by agreement with VASP, so a repeat in VASP isn't wholly independent.", "warnings": ["The 4f electrons of Lu are held in the core, as for a trivalent atom, by pslibrary's PAW files with an added f projector that was set by agreement with VASP.", "Nothing tests how far the two crystals would react in time, or whether this interface could be grown. Other faces, endings or oxygen contents can give very different values."], "caution": "Some of these results are doubtful; see the notes after them.", "substrate": {"formula": "Lu", "space_group": "P6_3/mmc", "lattice_lengths_A": [3.5, 3.5, 5.46], "face": "(10-10)", "cells_in_the_ending": 1, "outer_planes_before_relaxing": "Lu, Lu at 1.0 Å", "bare_work_function_eV": 3.66}, "film": {"formula": "Pd3S", "space_group": "Cmcm", "lattice_lengths_A": [7.367, 5.358, 6.299], "face": "(001)", "cells_in_the_ending": 1, "outer_planes_before_relaxing": "Pd, Pd₂S at 1.6 Å", "on_the_relaxed_bare_face": "each element's outermost atom lies at a depth of 0.0 Å for S and 0.2 Å for Pd", "note": "The lattice lengths are the unstrained crystal's, and the bare levels the strained film's.", "bare_work_function_eV": 5.14}, "fit": "2 cells of Pd₃S(001) on 2 of Lu(10-10), with [010] along [0001], in 38.2 Å² and 48 atoms; the film is strained by +1.9% and −5.0% in the plane and +2.9% along its normal", "values": {"work_of_separation_J_per_m2": 4.32, "shortest_distance_across_A": 2.65, "contact_potential_eV": 1.48}, "standard_errors": {}, "definitions": {"work_of_separation_J_per_m2": "The energy to part the interface into two relaxed slabs, with the film still strained.", "shortest_distance_across_A": "The shortest distance between an atom of the substrate and one of the film.", "contact_potential_eV": "The film's work function less the substrate's, on the bare faces that join."}, "search": ["the learned potential PET-MAD, with D3's dispersion, relaxed 32 placings of 2 pairs of endings, and has a work of separation of 4.54 J/m² for this one, against its own bare slabs", "Lu ends, before relaxing and in one cell of its face, in Lu, Lu at 1.0 Å", "Pd₃S ends, before relaxing and in one cell of its face, in Pd, Pd₂S at 1.6 Å"], "other_endings": ["with Pd₃S ending in Pd₂S, Pd at 1.6 Å, the search's own cells rank 0.69 J/m² behind in the same DFT, and that pair was taken no further"], "bonding": "shortest distance across 2.65 Å (Pd–Lu, the film's atom first); contacts within 1.17 times their covalent radii and 0.7 Å of both atoms' shortest: Pd–Lu 41.9 per nm² at 2.65–3.35 Å, S–Lu 7.8 per nm² at 2.66–2.95 Å", "structure": {"cell_A": [[0.0, 5.46, 0.0], [-7.0, 0.0, 0.0], [0.0, 0.0, 35.84]], "symbols": "Lu Lu Lu Lu Lu Lu Lu Lu Lu Lu Lu Lu Lu Lu Lu Lu Pd Pd S Pd Pd Pd S Pd Pd Pd S Pd Pd Pd S Pd Pd Pd S Pd Pd Pd S Pd Pd Pd S Pd Pd Pd S Pd", "substrate_atoms": 16, "positions_from_the_learned_potential_A": [[-1.75, 4.09, 6.69], [-3.5, 1.36, 7.69], [-0.0, 4.09, 9.55], [-1.75, 1.36, 10.56], [-1.6, 4.04, 12.41], [-3.58, 1.52, 13.59], [-5.96, 3.71, 15.31], [-1.57, 2.01, 17.25], [-5.25, 4.09, 6.69], [-0.0, 1.36, 7.69], [-3.5, 4.09, 9.55], [-5.25, 1.36, 10.56], [-5.11, 4.16, 12.39], [-0.12, 1.15, 13.85], [-2.53, 4.45, 15.37], [-4.95, 0.92, 16.83], [-2.89, 1.43, 28.98], [-5.59, 1.43, 28.97], [-4.25, 5.01, 29.15], [-0.75, 0.65, 27.46], [-5.59, 5.3, 25.84], [-2.9, 5.3, 25.83], [-4.24, 1.73, 25.83], [-0.75, 0.67, 24.22], [-2.89, 1.5, 22.57], [-5.57, 1.49, 22.65], [-4.24, 5.06, 22.57], [-0.68, 0.68, 21.0], [-5.51, 5.33, 19.36], [-2.69, 5.42, 18.92], [-4.14, 1.8, 19.24], [-0.41, 5.0, 17.15], [-6.39, 4.16, 28.98], [-2.09, 4.16, 28.97], [-0.75, 2.28, 29.15], [-4.25, 3.38, 27.46], [-2.09, 2.57, 25.84], [-6.4, 2.57, 25.83], [-0.74, 4.46, 25.83], [-4.25, 3.4, 24.22], [-6.41, 4.24, 22.67], [-2.11, 4.22, 22.56], [-0.73, 2.33, 22.62], [-4.39, 3.42, 20.97], [-2.06, 2.72, 19.85], [-6.44, 2.5, 19.0], [-0.64, 4.46, 19.45], [-4.17, 3.6, 17.41]], "relaxed_positions_A": [[-1.75, 4.09, 6.69], [-3.5, 1.36, 7.69], [-0.0, 4.09, 9.55], [-1.75, 1.36, 10.56], [-1.7, 4.08, 12.45], [-3.61, 1.5, 13.66], [-5.9, 3.8, 15.45], [-1.58, 2.12, 17.61], [-5.25, 4.09, 6.69], [-0.0, 1.36, 7.69], [-3.5, 4.09, 9.55], [-5.25, 1.36, 10.56], [-5.23, 4.14, 12.45], [-0.14, 1.21, 13.94], [-2.42, 4.48, 15.51], [-4.83, 0.95, 16.97], [-2.72, 1.15, 29.12], [-5.42, 1.15, 29.11], [-4.07, 4.74, 29.29], [-0.58, 0.38, 27.6], [-5.42, 5.03, 25.98], [-2.73, 5.03, 25.97], [-4.07, 1.46, 25.97], [-0.57, 0.39, 24.36], [-2.71, 1.25, 22.68], [-5.42, 1.25, 22.73], [-4.09, 4.83, 22.77], [-0.49, 0.3, 21.1], [-5.36, 5.14, 19.38], [-2.54, 5.25, 19.03], [-3.89, 1.67, 19.35], [-0.33, 5.2, 17.19], [-6.22, 3.88, 29.12], [-1.92, 3.88, 29.11], [-0.57, 2.01, 29.29], [-4.08, 3.11, 27.6], [-1.92, 2.3, 25.98], [-6.23, 2.3, 25.97], [-0.57, 4.19, 25.97], [-4.07, 3.12, 24.36], [-6.24, 3.97, 22.81], [-1.95, 4.0, 22.75], [-0.57, 2.05, 22.74], [-4.2, 3.26, 21.09], [-1.78, 2.5, 20.27], [-6.2, 2.31, 19.22], [-0.49, 4.22, 19.38], [-4.14, 3.6, 17.46]], "largest_force_eV_per_A": 0.047}, "notes_on_the_results": {"warnings": ["The joined cell has rearranged, moving an atom of Lu in Lu by 1.3 Å, and another search could end elsewhere.", "In the joined cell, through much of the slab of Lu, some distances between neighbours have changed by about 0.6 Å beyond any strain, so it may no longer have the structure that is named.", "Alone, the slab of Pd₃S has rearranged, moving an atom of Pd by 2.0 Å. Its bare levels are that slab's, and the work is measured against it.", "The joined cell is the search's own, and wasn't started again from the lower bare film, so it may not be the lowest. A lower one would have a higher work, and could have another line-up and dipole.", "The comparison with measurements had each search's own bare slabs and joined cell, so it doesn't test a work that is found this way."]}, "run_times": ["structure search with the learned potential PET-MAD and D3 (48 atoms): 163 s on 16 vCPUs (AMD EPYC).", "r²SCAN+rVV10 relaxation of a slab in our DFT code, 3 runs (16 to 48 atoms): 41 to 474 s each on 16 vCPUs (AMD EPYC).", "r²SCAN+rVV10 single point of a slab in our DFT code, 3 runs (16 to 48 atoms): 22 to 390 s each on 16 vCPUs (AMD EPYC, Intel Xeon).", "r²SCAN+rVV10 relaxation of a slab in our DFT code, 2 runs (32 atoms): 58 to 110 s each on 16 vCPUs (AMD EPYC, Intel Xeon).", "r²SCAN+rVV10 single point of a slab in our DFT code, 2 runs (32 atoms): 38 to 54 s each on 16 vCPUs (AMD EPYC, Intel Xeon).", "r²SCAN+rVV10 relaxation of the film that starts from the table's slab in our DFT code (32 atoms): 95 s on 16 vCPUs (Intel Xeon).", "r²SCAN+rVV10 single point of the film that starts from the table's slab in our DFT code (32 atoms): 160 s on 16 vCPUs (Intel Xeon)."]}